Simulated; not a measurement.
{"material": "amorphous SiO₂/largely crystalline HfO₂ with an oxide layer of 50% Eu and 50% La", "family": "dipole layers between amorphous silica and largely crystalline hafnia", "design": {"dopant": "La", "codopant": "Eu", "share": 50}, "added_cations_1e14_per_cm2": {"Eu": 3.63, "La": 3.63}, "method": "Learned potentials made this structure. NEP89 quenched the two films, and PET-MAD relaxed them, and then, with every mass set to 25 u, melted the middle of the stack at 5000 K, held it at 3200 K for 4.5 ps, cooled it to 1400 K in 9 ps and then to 100 K, and relaxed it. r²SCAN in VASP at 420 eV (PAW, Γ point, dipole correction) then relaxed it for up to 12 steps, towards 0.12 eV/Å. Atoms tagged 0 stayed where the potentials put them, and those tagged 2 moved as one body. A threshold shift is the vacuum step of a blank, which is the same stack with a layer of HfO₂, less this stack's. The learned potential is poor for open 4f shells, so it melted Y in place of Eu, and only the DFT relaxation tells the two apart. There Eu is trivalent, with its 4f electrons held in the core, so their levels are left out of the gap. Our DFT code has no PAW file of Eu, Gd or Yb with 4f in the core, so VASP calculated these cells. The undoped ones are our DFT code's.", "check_against_measurements": "This method missed its check: for six elements, differences between mean shifts were 0.32 V off, where 0.25 was allowed and predicting no change gives 0.44. That supports a large change's direction, and not its size. The other quantities are unchecked. No measured shift was compared for Eu.", "limits": "There is no silicon channel, gate metal or fixed charge, and the layer was put at the interface by hand. The potentials have no explicit long-range electrostatics. PET-MAD's energies favour large dipoles more than r²SCAN's do, so it probably exaggerates differences between layers. The slab's free faces can set its gap. The melt's height is fixed by an assumed volume for each oxide, which the added thickness mostly repeats.", "note": "This is one small glass. Its step scatters from glass to glass by 0.6 to 1.2 V, depending on the layer, so only the mean of many is a prediction. A state's shares are of its weight inside VASP's PAW spheres, and another division would give other shares.", "zero_of_the_shifts": "The blank only adds HfO₂ to HfO₂, which should shift nothing, yet its vacuum step lies 0.26 ± 0.05 V from that of the stack with no layer, for an unknown cause. So the zero of these shifts is unsure by about that much, and those from the blank were mostly more negative than the measured ones.", "threshold_shift_of_all_cells_V": {"mean": -0.536, "standard_error": 0.068, "cells": 127, "mean_from_the_stack_with_no_layer": -0.275}, "r2SCAN": {"vacuum_step_hafnia_less_silica_eV": -0.907, "slab_gap_eV": 4.041, "highest_filled_state_shares": {"O": 0.85, "Si": 0.0, "Hf": 0.03, "La": 0.02, "Eu": 0.09}, "lowest_empty_state_shares": {"O": 0.15, "Si": 0.0, "Hf": 0.85, "La": 0.0, "Eu": 0.01}, "threshold_shift_V": -0.643, "largest_force_left_eV_per_angstrom": 0.295, "dopants": {"Eu": {"effective_coordination_number": 5.31, "oxygen_bond_angstrom": 2.337, "share_of_its_oxygens_on_Si": 0.12, "share_of_its_oxygens_on_Hf": 0.76}, "La": {"effective_coordination_number": 5.15, "oxygen_bond_angstrom": 2.397, "share_of_its_oxygens_on_Si": 0.61, "share_of_its_oxygens_on_Hf": 0.44}}, "Si_O_Si_bridges": 41, "oxygens_on_one_Si": 14, "O_O_bonds": 0}, "structure_from_the_learned_potentials": {"cell_angstrom": [10.5, 10.5, 30.0], "elements": "O O Si O O O O O O O Si O O O Si Si O O Si Si O O Si Si O O Si O Si Si O Si Si Si Si Si O Si Si O Si O Si O O O O O Si O O O O O O Si O O O O O O O Si O O Si O O O O O Hf O O Hf O O O O O Hf Hf Hf O Hf O O O O Hf O O O Hf O O Hf Hf O O O O O O O Hf O O O Hf Hf Hf O O O O O O O O Hf O O O Hf Hf Hf O Hf O Hf O O Hf O O O O Hf Hf Hf O O La O O La Eu O Eu O O O La O O O Eu O Eu O La O", "tags": "01011101001011010000100101111100011100000000010100001111011111011111100021121221221111222221221111221121121221112112212122112112122221121122122111111111111111111111", "positions_angstrom": [[8.918, 8.432, 8.662], [1.248, 0.225, 11.098], [9.775, 1.052, 7.428], [9.707, 8.376, 13.797], [9.006, 8.765, 11.236], [5.435, 0.561, 11.475], [4.837, 8.443, 8.26], [4.22, 3.889, 18.618], [6.283, 1.078, 8.876], [0.777, 1.049, 6.841], [3.291, 7.346, 13.221], [5.702, 6.305, 5.831], [0.909, 8.511, 11.939], [4.681, 6.494, 10.198], [7.134, 6.383, 6.704], [9.967, 9.185, 12.409], [3.78, 4.45, 5.576], [2.109, 9.531, 5.716], [1.842, 8.138, 6.557], [5.511, 2.351, 8.23], [4.77, 7.198, 13.838], [2.535, 3.349, 7.53], [4.111, 5.93, 6.227], [8.882, 1.407, 12.106], [6.579, 3.515, 8.007], [7.967, 6.581, 10.35], [0.442, 1.379, 10.262], [7.697, 7.044, 14.465], [8.697, 5.109, 10.598], [8.124, 8.166, 10.036], [4.159, 5.885, 7.851], [8.142, 3.76, 7.729], [2.794, 3.078, 9.099], [8.189, 8.579, 14.558], [3.675, 5.39, 10.921], [7.964, 3.943, 13.375], [8.94, 2.442, 7.129], [2.239, 0.499, 6.414], [9.228, 8.556, 7.071], [8.087, 7.658, 6.302], [5.133, 6.892, 8.694], [8.111, 5.044, 6.704], [3.501, 2.99, 6.266], [4.367, 2.756, 9.299], [4.866, 2.257, 6.756], [10.081, 2.22, 11.345], [2.849, 6.98, 5.908], [4.485, 4.392, 11.846], [3.508, 9.333, 8.589], [3.264, 0.193, 7.695], [6.653, 6.576, 8.246], [2.259, 8.384, 8.126], [6.801, 9.155, 10.059], [7.785, 4.407, 11.809], [3.685, 1.38, 13.938], [2.175, 9.426, 11.394], [0.204, 7.961, 6.614], [2.7, 4.521, 9.941], [7.917, 0.897, 10.938], [2.64, 3.411, 16.579], [3.234, 8.931, 12.573], [8.456, 9.183, 16.048], [8.663, 4.085, 9.24], [6.541, 0.272, 10.335], [3.232, 9.458, 10.166], [8.04, 2.277, 13.187], [3.557, 4.539, 17.27], [1.68, 2.146, 9.652], [7.284, 9.589, 13.716], [9.102, 10.183, 6.819], [2.8, 1.732, 5.483], [9.939, 0.973, 9.048], [10.366, 7.997, 24.09], [5.403, 2.684, 20.749], [6.633, 9.063, 18.715], [6.865, 2.749, 24.092], [2.164, 2.108, 20.33], [1.618, 4.042, 24.464], [3.365, 1.274, 22.703], [5.568, 1.114, 15.948], [10.364, 9.248, 22.506], [3.365, 2.748, 24.09], [9.414, 4.726, 16.394], [10.346, 5.182, 20.008], [8.637, 8.346, 20.233], [6.033, 6.285, 15.336], [8.616, 1.603, 24.517], [3.365, 6.524, 22.705], [6.866, 6.524, 22.704], [8.614, 9.292, 24.464], [8.616, 5.411, 22.992], [6.916, 0.958, 18.097], [10.366, 6.526, 22.701], [1.614, 1.601, 24.515], [0.025, 8.893, 19.841], [4.395, 8.028, 20.288], [4.063, 0.226, 18.407], [6.681, 4.669, 20.334], [3.366, 7.998, 24.092], [5.115, 1.602, 24.516], [1.994, 5.004, 20.619], [1.08, 0.104, 16.163], [10.365, 1.275, 22.704], [2.875, 5.981, 17.861], [6.758, 6.504, 19.485], [5.116, 6.852, 24.516], [3.561, 3.452, 20.478], [6.864, 9.247, 22.508], [10.364, 3.999, 22.51], [8.592, 0.968, 20.882], [6.559, 8.277, 20.463], [6.797, 1.388, 20.044], [6.867, 7.996, 24.091], [0.867, 7.067, 20.193], [8.579, 5.231, 20.934], [5.111, 4.042, 24.465], [8.612, 4.044, 24.466], [0.131, 6.132, 15.715], [6.866, 1.274, 22.705], [5.383, 10.443, 20.816], [8.618, 6.851, 24.517], [5.115, 0.161, 22.992], [9.639, 5.649, 18.243], [10.356, 0.385, 18.947], [3.365, 3.998, 22.507], [3.428, 9.874, 20.093], [5.504, 9.986, 17.219], [1.614, 0.162, 22.989], [4.816, 5.317, 20.894], [5.115, 5.412, 22.992], [5.115, 9.292, 24.465], [8.614, 0.163, 22.991], [6.865, 3.997, 22.509], [1.487, 10.251, 20.866], [2.886, 6.721, 19.744], [1.613, 9.292, 24.463], [10.32, 3.296, 19.51], [8.895, 2.702, 16.539], [3.366, 9.246, 22.507], [10.366, 2.748, 24.092], [0.173, 1.637, 20.4], [1.614, 5.412, 22.992], [1.614, 6.851, 24.517], [9.715, 0.217, 12.84], [0.269, 6.108, 13.347], [2.159, 7.254, 14.334], [2.326, 8.584, 18.921], [5.072, 9.898, 13.882], [8.1, 7.499, 17.807], [2.813, 6.344, 11.998], [9.617, 0.447, 16.92], [10.125, 5.383, 11.248], [7.216, 3.287, 19.068], [4.825, 4.912, 16.296], [1.632, 8.211, 16.519], [9.258, 4.444, 14.188], [10.166, 8.511, 17.916], [6.006, 7.922, 16.45], [6.703, 2.876, 16.915], [6.594, 4.184, 14.215], [2.989, 1.248, 16.02], [3.841, 9.579, 15.961], [5.171, 2.609, 12.801], [7.567, 5.403, 16.586]]}, "structure_after_r2SCAN": {"cell_angstrom": [10.5, 10.5, 30.0], "elements": "O O Si O O O O O O O Si O O O Si Si O O Si Si O O Si Si O O Si O Si Si O Si Si Si Si Si O Si Si O Si O Si O O O O O Si O O O O O O Si O O O O O O O Si O O Si O O O O O Hf O O Hf O O O O O Hf Hf Hf O Hf O O O O Hf O O O Hf O O Hf Hf O O O O O O O Hf O O O Hf Hf Hf O O O O O O O O Hf O O O Hf Hf Hf O Hf O Hf O O Hf O O O O Hf Hf Hf O O La O O La Eu O Eu O O O La O O O Eu O Eu O La O", "tags": "01011101001011010000100101111100011100000000010100001111011111011111100021121221221111222221221111221121121221112112212122112112122221121122122111111111111111111111", "positions_angstrom": [[8.918, 8.432, 8.662], [1.265, 0.167, 11.058], [9.775, 1.052, 7.428], [9.763, 8.148, 13.727], [9.014, 8.672, 11.206], [5.478, 0.505, 11.435], [4.837, 8.443, 8.26], [4.367, 3.346, 18.282], [6.283, 1.078, 8.876], [0.777, 1.049, 6.841], [3.325, 7.222, 13.148], [5.702, 6.305, 5.831], [0.931, 8.436, 11.873], [4.688, 6.495, 10.19], [7.134, 6.383, 6.704], [9.984, 9.037, 12.382], [3.78, 4.45, 5.576], [2.109, 9.531, 5.716], [1.842, 8.138, 6.557], [5.511, 2.351, 8.23], [4.825, 6.998, 13.683], [2.535, 3.349, 7.53], [4.111, 5.93, 6.227], [8.886, 1.247, 12.069], [6.579, 3.515, 8.007], [7.935, 6.53, 10.339], [0.459, 1.344, 10.265], [7.752, 6.715, 14.292], [8.69, 5.079, 10.574], [8.113, 8.107, 10.019], [4.159, 5.885, 7.851], [8.142, 3.76, 7.729], [2.794, 3.078, 9.099], [8.217, 8.254, 14.422], [3.684, 5.366, 10.869], [7.954, 3.754, 13.255], [8.94, 2.442, 7.129], [2.239, 0.499, 6.414], [9.228, 8.556, 7.071], [8.087, 7.658, 6.302], [5.133, 6.892, 8.694], [8.111, 5.044, 6.704], [3.501, 2.99, 6.266], [4.367, 2.756, 9.299], [4.866, 2.257, 6.756], [10.087, 2.128, 11.386], [2.849, 6.98, 5.908], [4.501, 4.359, 11.775], [3.508, 9.333, 8.589], [3.264, 0.193, 7.695], [6.653, 6.576, 8.246], [2.259, 8.384, 8.126], [6.786, 9.089, 10.012], [7.794, 4.298, 11.731], [3.644, 1.154, 13.806], [2.189, 9.367, 11.38], [0.204, 7.961, 6.614], [2.692, 4.533, 9.886], [7.987, 0.747, 10.847], [2.584, 3.153, 16.358], [3.239, 8.811, 12.543], [8.429, 8.837, 15.927], [8.663, 4.085, 9.24], [6.566, 0.207, 10.286], [3.26, 9.442, 10.166], [7.943, 2.093, 13.081], [3.617, 4.167, 17.06], [1.694, 2.146, 9.686], [7.357, 9.277, 13.555], [9.102, 10.183, 6.819], [2.8, 1.732, 5.483], [9.939, 0.973, 9.048], [10.44, 7.491, 23.823], [5.451, 2.212, 20.493], [6.656, 8.658, 18.533], [6.94, 2.243, 23.826], [2.286, 1.635, 20.034], [1.693, 3.536, 24.197], [3.44, 0.768, 22.436], [5.676, 0.728, 15.714], [10.438, 8.743, 22.24], [3.44, 2.242, 23.824], [9.453, 4.372, 16.202], [10.439, 4.728, 19.793], [8.697, 7.9, 20.006], [6.063, 5.974, 15.118], [8.69, 1.098, 24.25], [3.44, 6.019, 22.438], [6.941, 6.018, 22.437], [8.688, 8.786, 24.198], [8.69, 4.906, 22.725], [7.017, 0.533, 17.876], [10.441, 6.02, 22.434], [1.689, 1.096, 24.248], [0.083, 8.45, 19.669], [4.489, 7.597, 20.098], [4.145, -0.188, 18.207], [6.768, 4.227, 20.108], [3.44, 7.492, 23.825], [5.19, 1.096, 24.249], [2.07, 4.545, 20.422], [1.098, -0.29, 15.998], [10.44, 0.769, 22.437], [2.996, 5.538, 17.803], [6.809, 6.053, 19.295], [5.191, 6.346, 24.25], [3.66, 2.997, 20.191], [6.939, 8.742, 22.241], [10.439, 3.493, 22.243], [8.672, 0.483, 20.643], [6.605, 7.816, 20.241], [6.881, 0.927, 19.82], [6.941, 7.491, 23.824], [0.931, 6.62, 19.99], [8.662, 4.75, 20.691], [5.186, 3.537, 24.198], [8.687, 3.538, 24.2], [0.155, 5.833, 15.605], [6.94, 0.769, 22.438], [5.46, 9.993, 20.598], [8.692, 6.346, 24.25], [5.19, -0.344, 22.725], [9.71, 5.19, 18.064], [10.445, -0.062, 18.764], [3.44, 3.492, 22.24], [3.507, 9.459, 19.872], [5.593, 9.581, 17.002], [1.689, -0.344, 22.722], [4.864, 4.838, 20.625], [5.19, 4.906, 22.725], [5.189, 8.786, 24.198], [8.689, -0.343, 22.725], [6.94, 3.491, 22.242], [1.567, 9.82, 20.655], [2.971, 6.301, 19.636], [1.688, 8.787, 24.196], [10.452, 2.844, 19.294], [8.928, 2.377, 16.317], [3.44, 8.741, 22.24], [10.44, 2.242, 23.826], [0.281, 1.189, 20.186], [1.689, 4.906, 22.725], [1.689, 6.346, 24.25], [9.718, 0.069, 12.827], [0.351, 5.878, 13.282], [2.217, 7.04, 14.271], [2.422, 8.147, 18.778], [5.174, 9.727, 13.724], [8.182, 7.088, 17.617], [2.783, 6.28, 11.912], [9.584, 0.134, 16.752], [10.126, 5.358, 11.187], [7.328, 2.825, 18.902], [4.812, 4.618, 16.037], [1.69, 7.885, 16.416], [9.289, 4.167, 14.046], [10.248, 8.079, 17.763], [6.041, 7.569, 16.259], [6.701, 2.547, 16.733], [6.577, 4.004, 14.075], [2.971, 0.911, 15.908], [3.932, 9.25, 15.771], [5.035, 2.505, 12.736], [7.606, 5.045, 16.393]]}, "run_times": ["melt and quench of 2 cells with the learned potential PET-MAD, 64 runs (164 atoms): 2,066 to 4,894 s each on 4 vCPUs (AMD EPYC, Intel Xeon).", "r²SCAN relaxation in VASP, 127 runs (164 atoms): 2,316 to 6,812 s each on 16 vCPUs (AMD EPYC, Intel Xeon).", "HSE06 single point in VASP, 4 runs (164 atoms): 1,960 to 2,099 s each on 16 vCPUs (AMD EPYC)."]}